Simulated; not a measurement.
{"formula": "Sr5Pd4", "space_group": "C2/m", "property": "Bader charges", "method": {"name": "r²SCAN, with Bader's analysis of the density", "program": "our DFT code", "known_error": "In our tests on over 100 crystals, our DFT code's and VASP's mean charges of an element differed by 0.01 e in the median, and by about 0.3 e at most, in perchlorates, where our DFT code's match a calculation with all the electrons."}, "notes": ["Sites are numbered by element in the order of the structure's list, and are given only where an element's atoms differ by 0.05 e or more.", "A Bader charge is not an oxidation state: in a salt it's usually smaller, and in an alloy it also counts how the atoms share the space.", "Our own script averages the atoms' charges, and gives any maximum of the density on a bond between two like atoms of a non-metal or metalloid to those atoms.", "Electrons between the atoms, as in an electride, count as an atom's unless the density has a maximum there."], "caution": "The crystal's structure or ground state is in some doubt; see the notes after the results.", "structure": {"cell": {"a": 11.49, "b": 4.205, "c": 11.646, "beta": 105.48}, "sites": [["Sr", "2a", 0, 0, 0], ["Sr", "4i", 0.1121, 0, 0.401], ["Sr", "4i", 0.2152, 0, 0.7941], ["Pd", "4i", 0.4013, 0, 0.3975], ["Pd", "4i", 0.4953, 0, 0.199]], "relaxed_in": "r²SCAN", "starting_structure": "a calculated one from the Alexandria database"}, "values": {"mean_charges_e": {"Sr": 1.23, "Pd": -1.54}, "charges_of_unlike_sites_e": {"Sr1": 1.16, "Sr2": 1.3, "Sr3": 1.2, "Pd1": -1.38, "Pd2": -1.7}, "mean_basin_volumes_Å3": {"Sr": 23.6, "Pd": 38.3}}, "ground_state": {"method": "r²SCAN", "program": "our DFT code", "energy_above_hull_meV_per_atom": 22, "magnetic_order": "ferromagnetic", "kind_of_order_is_decided_in_this_method": false}, "notes_on_the_results": {"notes": ["The remaining notes are on the crystal's structure and ground state.", "Another structure of this formula, one built by analogy with a form of Sr₅Pt₄, in space group Pnma, lies 17 meV per atom below the crystal.", "The magnetic order is undecided, since no order with opposed spins was tried. DFT often gives a metal weak moments that the real one lacks, so this one's may not be real."]}, "run_times": {"this_property": ["Our DFT code, r²SCAN single point with Bader charges (9 atoms, 384 k-points, spin-polarised): 84 s on 16 vCPUs (Intel Xeon)."]}}